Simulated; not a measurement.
{"formula": "BaCuZn4", "space_group": "C2/m", "property": "Bader charges", "method": {"name": "r²SCAN, with Bader's analysis of the density", "program": "our DFT code", "known_error": "In our tests on over 100 crystals, our DFT code's and VASP's mean charges of an element differed by 0.01 e in the median, and by about 0.3 e at most, in perchlorates, where our DFT code's match a calculation with all the electrons."}, "notes": ["Sites are numbered by element in the order of the structure's list, and are given only where an element's atoms differ by 0.05 e or more.", "A Bader charge is not an oxidation state: in a salt it's usually smaller, and in an alloy it also counts how the atoms share the space.", "Our own script averages the atoms' charges, and gives any maximum of the density on a bond between two like atoms of a non-metal or metalloid to those atoms.", "Electrons between the atoms, as in an electride, count as an atom's unless the density has a maximum there."], "values": {"mean_charges_e": {"Ba": 1.21, "Cu": -0.44, "Zn": -0.19}, "charges_of_unlike_sites_e": {"Zn1": -0.21, "Zn2": -0.28, "Zn3": -0.14}, "mean_basin_volumes_Å3": {"Ba": 27.6, "Cu": 17.6, "Zn": 19.2}}, "structure": {"cell": {"a": 10.609, "b": 7.247, "c": 6.68, "beta": 107.96}, "sites": [["Ba", "4i", 0.16, 0, 0.8157], ["Cu", "4i", 0.4223, 0, 0.281], ["Zn", "4g", 0, 0.329, 0], ["Zn", "4i", 0.2002, 0, 0.3233], ["Zn", "8j", 0.1147, 0.3012, 0.4149]], "relaxed_in": "r²SCAN", "starting_structure": "a calculated one from the Alexandria database"}, "ground_state": {"method": "r²SCAN", "program": "our DFT code", "energy_above_hull_meV_per_atom": 78, "magnetic_order": "none"}, "run_times": {"this_property": ["Our DFT code, r²SCAN single point with Bader charges (12 atoms, 384 k-points): 32 s on 16 vCPUs (AMD EPYC)."]}}